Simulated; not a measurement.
{"material": "Pmc2₁ AlGaN₂(010) on Im-3m Ta(100)", "what": "A dielectric film's permittivity, and the inverse capacitance of its ideal interface, calculated in r²SCAN+rVV10", "check_against_measurements": "The interface capacitance from this method failed its check against measurements, so it is only an ideal, abrupt interface's and shouldn't be taken for a real device's. On six measured capacitors it did worse than guessing, being about 60 m²/F too low for two of amorphous Al₂O₃, for which sapphire stood in, and from 7 too low to 9 too high for the others. The permittivities were far better than guessing, but also missed the bars that were set beforehand: the static one through a few crystals with soft modes, and the electronic one narrowly.", "cell": {"method": "Both lattices are from r²SCAN+rVV10 in VASP, and the electrode is strained to fit the film. This is the pair's smallest fit, whose faces needn't be those that would grow. The learned potential PET-MAD, with D3's dispersion, relaxed 32 placings and chose the endings and how the two lie. r²SCAN+rVV10 in our DFT code then relaxed the stack to 0.01 eV/Å, within any symmetry that it nearly had, and with the electrode's last 3 Å held where that potential left it. The DFT runs have no spin. It wasn't searched for unstable modes, and nothing tests whether the two would react.", "film": {"bulk_lattice_lengths_A": [3.141, 5.435, 5.088], "atoms": 64, "thickness_between_outer_atoms_A": 20.0, "plane_at_the_interface_before_relaxing": "2 N and 2 Ga"}, "electrode": {"bulk_lattice_lengths_A": [3.294, 3.294, 3.294], "atoms": 18, "thickness_between_outer_atoms_A": 8.3, "plane_at_the_interface_before_relaxing": "3 Ta", "strain_in_the_plane": "+3.0% and −4.6%"}, "shortest_distance_across": "2.19 Å, from the electrode's Ta to the film's N"}, "warnings": ["The film is one ordered cell that stands in for an alloy, and its face is named on that cell's axes."], "definitions": "The permittivity is along the film's normal. For a film of thickness t, 1/C per area is t/(ε ε₀) plus this one interface's inverse capacitance, and a capacitor's other interface adds its own. t counts from where the film would begin if all its atoms had the density of its middle, and each Å by which that plane is moved into the film adds 11.29/ε m²/F. A negative value only means that the film acts thinner than t. The added oxide thickness is the same quantity in Å of SiO₂. The electrode's imperfect screening is included. A small part of that, the Fermi level's rise within its bands, was worked out from its levels outside the program. Here t counts from 0.84 Å above the electrode's highest atom. Our DFT code's own output counts t from the input's dielectric_boundary, midway between the two sides, and lacks that small part, so it prints another value.", "with_relaxed_ions": {"method": "r²SCAN+rVV10, on 8×3 k-points with 0.15 eV of Gaussian smearing. A charged sheet over the film draws in 3×10¹² electrons per cm², and the values come from a straight line through the potential's change in the film. The ions relax in its field, at 0 K, with the film free along its normal and in shear but clamped in its plane. Constant forces cancel those that the first relaxation left.", "program": "Our DFT code (PAW, 500 eV)", "known_error": "The permittivity was a median of 4% from measurements at room temperature, on 39 crystals, but four of the five measured above 30 came out 18 to 110% too high. The inverse capacitance failed its check, and in trials on about 40 stacks a thicker film, a tighter relaxation or an electrode's finer k-mesh moved it by up to 0.8 m²/F, but for one that then fell into another structure.", "warnings": ["Some of these results are doubtful; see the notes after them."], "errors_from_the_lines_bend_and_any_leak_alone": {"permittivity": 0.2, "inverse_capacitance_m2_per_F": 0.3}, "static_permittivity": 8.76, "inverse_interface_capacitance_m2_per_F": -1.7, "added_oxide_thickness_A": -0.6, "notes_on_the_results": {"warnings": ["The gate stack's results may be inaccurate because the permittivity varies by 1.9% near the middle of the film. Use a thicker film of one material."]}}, "with_frozen_ions": {"method": "r²SCAN+rVV10, on 8×3 k-points with 0.15 eV of Gaussian smearing. A charged sheet over the film draws in 3×10¹² electrons per cm², and the values come from a straight line through the potential's change in the film. The ions are frozen.", "program": "Our DFT code (PAW, 500 eV)", "known_error": "The permittivity was 5% too high on average, against 36 measured crystals. This inverse capacitance wasn't compared with measurements. A k-mesh twice as fine moved it by up to 0.3 m²/F on ten electrodes. VASP repeated it within 0.5 on five of the six stacks that had a value in both codes.", "warnings": ["Some of these results are doubtful; see the notes after them."], "errors_from_the_lines_bend_and_any_leak_alone": {"permittivity": 0.05, "inverse_capacitance_m2_per_F": 0.3}, "electronic_permittivity": 4.76, "inverse_interface_capacitance_m2_per_F": -1.7, "added_oxide_thickness_A": -0.6, "notes_on_the_results": {"warnings": ["The gate stack's results may be inaccurate because the permittivity varies by 1.1% near the middle of the film. Use a thicker film of one material."]}}, "bulk_crystal": {"method": "The dielectric response of the film's bulk crystal in r²SCAN+rVV10, along the film's normal, at 0 K and in a fixed cell", "program": "our DFT code", "known_error": "Against measurements, the electronic value was 5% too high on average (41 crystals). The static one was a median of 5% off (43), but up to 60% too high where a mode is soft, and over three times too high in rutile.", "pressure_at_this_lattice_GPa": -0.4, "static_permittivity": 8.62, "electronic_permittivity": 4.74}, "structure": {"about": "As relaxed above. The first 64 atoms are the film's.", "cell_in_the_plane_A": [[3.141, 0.0], [0.0, 10.175]], "symbols": "Ga N Al N N Al N Ga Ga N Al N N Al N Ga Ga N Al N N Al N Ga Ga N Al N N Al N Ga Ga N Al N N Al N Ga Ga N Al N N Al N Ga Ga N Al N N Al N Ga Ga N Al N N Al N Ga Ta Ta Ta Ta Ta Ta Ta Ta Ta Ta Ta Ta Ta Ta Ta Ta Ta Ta", "positions_A": "3.13 0.05 35.69; -0.01 1.85 35.89; 1.56 2.42 35.13; 1.56 4.31 35.02; 1.56 1.79 33.28; 1.56 -0.09 33.21; 3.13 4.40 32.37; 3.13 2.43 32.36; -0.01 -0.10 30.51; -0.01 1.86 30.49; 1.56 2.44 29.62; 1.56 4.33 29.58; 1.56 1.79 27.85; 1.56 -0.10 27.82; -0.01 4.40 26.94; -0.01 2.44 26.91; -0.01 -0.10 25.10; -0.01 1.86 25.06; 1.56 2.44 24.18; 1.56 4.33 24.15; 1.56 1.79 22.41; 1.56 -0.10 22.40; -0.01 4.40 21.50; -0.01 2.45 21.47; 3.13 -0.09 19.70; -0.01 1.86 19.61; 1.57 2.46 18.71; 1.55 4.34 18.70; 1.59 1.76 16.97; 1.56 -0.11 17.07; 3.12 4.29 16.00; 0.04 2.21 15.86; 3.13 5.14 35.69; -0.01 6.93 35.89; 1.56 7.51 35.13; 1.56 9.40 35.02; 1.56 6.88 33.28; 1.56 5.00 33.20; 3.13 9.49 32.37; 3.13 7.52 32.36; -0.01 4.99 30.51; -0.01 6.95 30.49; 1.56 7.53 29.62; 1.56 9.42 29.59; 1.56 6.87 27.85; 1.56 4.98 27.81; -0.01 9.49 26.95; -0.01 7.53 26.92; -0.01 4.99 25.08; -0.01 6.94 25.06; 1.56 7.53 24.19; 1.56 9.42 24.17; 1.56 6.87 22.43; 1.56 4.98 22.38; -0.01 9.49 21.54; -0.01 7.53 21.49; 3.12 4.99 19.64; 3.13 6.94 19.64; 1.55 7.51 18.77; 1.56 9.40 18.79; 1.55 6.88 17.00; 1.54 4.99 16.93; -0.01 9.59 16.07; 3.13 7.58 15.97; 0.03 1.96 6.00; 1.60 3.66 7.48; 0.03 1.94 9.17; 1.62 3.55 10.88; 0.01 1.99 12.84; 1.79 4.06 14.28; 0.03 8.75 6.00; 1.60 0.26 7.48; 0.02 8.80 9.13; 1.59 0.31 10.98; 0.01 8.72 12.48; 1.62 0.02 14.31; 0.03 5.35 6.00; 1.60 7.05 7.48; 0.03 5.33 9.09; 1.59 7.08 10.76; 0.05 5.31 12.29; 1.57 6.86 13.82"}, "run_times": ["structure search with the learned potential PET-MAD and D3 (82 atoms): 117 s on 16 vCPUs (Intel Xeon).", "r²SCAN+rVV10 relaxation of the stack in our DFT code (82 atoms): 278 s on 16 vCPUs (AMD EPYC).", "r²SCAN+rVV10 gating of the stack with frozen ions in our DFT code (82 atoms): 449 s on 16 vCPUs (AMD EPYC).", "r²SCAN+rVV10 gating of the stack with relaxed ions in our DFT code (82 atoms): 679 s on 32 vCPUs (AMD EPYC).", "r²SCAN+rVV10 dielectric response of the bulk crystal in our DFT code (8 atoms): 27 s on 16 vCPUs (AMD EPYC)."]}